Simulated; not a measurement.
{"formula": "C18H13BrN2O2", "space_group": "Pc", "property": "electric field gradients and quadrupole couplings", "method": {"name": "r²SCAN+rVV10", "program": "dft", "known_error": "In our tests on 74 crystals, 83 quadrupole couplings of various elements lay typically 10% from the measured ones, and within 25% four times in five, though small ones can be far off."}, "notes": ["The gradients are for atoms at rest. Vzz is the tensor's principal value of largest size. A coupling is the size of eQVzz/h, for the isotope's tabulated quadrupole moment Q (Stone, IAEA, INDC(NDS)-0833, 2021). A site's number counts its element's sites in the structure's order.", "Our tests had no ²H, and no ¹⁴N in a molecule. Where water or a CH₃, NH₃ or NH₄ group turns, a measured coupling is an average, and can be far smaller.", "The remaining notes are on the crystal's structure and ground state.", "In a crystal of molecules, the gap in r²SCAN+rVV10 was typically 35 to 45% narrower than by G₀W₀ in our tests."], "structure": {"cell": {"a": 6.189, "b": 4.734, "c": 24.475, "beta": 93.89}, "sites": [["C", "2a", 0, 0.0013, 0], ["C", "2a", 0.0538, 0.1489, 0.8066], ["C", "2a", 0.4001, 0.1516, 0.4095], ["C", "2a", 0.487, 0.1013, 0.2122], ["C", "2a", 0.5184, 0.4616, 0.5118], ["C", "2a", 0.5406, 0.2446, 0.2607], ["C", "2a", 0.5799, 0.3904, 0.0586], ["C", "2a", 0.5965, 0.0945, 0.4423], ["C", "2a", 0.6137, 0.1156, 0.6935], ["C", "2a", 0.6558, 0.2566, 0.4905], ["C", "2a", 0.7283, 0.1674, 0.2913], ["C", "2a", 0.7357, 0.1213, 0.9269], ["C", "2a", 0.7803, 0.442, 0.0873], ["C", "2a", 0.7992, 0.1927, 0.7249], ["C", "2a", 0.8598, 0.2061, 0.5197], ["C", "2a", 0.8582, 0.0515, 0.7737], ["C", "2a", 0.9177, 0.3589, 0.5681], ["C", "2a", 0.9396, 0.1609, 0.9551], ["H", "2a", 0.0433, 0.324, 0.9401], ["H", "2a", 0.0729, 0.3147, 0.5897], ["H", "2a", 0.1147, 0.2584, 0.335], ["H", "2a", 0.1559, 0.0354, 0.0221], ["H", "2a", 0.3137, 0.3493, 0.4151], ["H", "2a", 0.3605, 0.5035, 0.4915], ["H", "2a", 0.437, 0.4111, 0.2744], ["H", "2a", 0.4721, 0.2331, 0.074], ["H", "2a", 0.5362, 0.2403, 0.8694], ["H", "2a", 0.5678, 0.2239, 0.6555], ["H", "2a", 0.7686, 0.2768, 0.3295], ["H", "2a", 0.8231, 0.3239, 0.1244], ["H", "2a", 0.9007, 0.3633, 0.712], ["O", "2a", 0.1239, 0.3923, 0.8041], ["O", "2a", 0.6849, 0.2948, 0.8849], ["N", "2a", 0.1501, 0.0481, 0.3405], ["N", "2a", 0.3291, 0.0263, 0.8724], ["Br", "2a", 0.2297, 0.204, 0.1702]], "relaxed_in": "r²SCAN+rVV10", "starting_structure": "a measured one from the Crystallography Open Database"}, "values": {"sites": {"C1": {"Vzz_1e21_V_per_m2": 3.12, "asymmetry": 0.26}, "C2": {"Vzz_1e21_V_per_m2": 3.25, "asymmetry": 0.65}, "C3": {"Vzz_1e21_V_per_m2": 2.67, "asymmetry": 0.5}, "C4": {"Vzz_1e21_V_per_m2": -3.7, "asymmetry": 0.57}, "C5": {"Vzz_1e21_V_per_m2": 2.41, "asymmetry": 0.34}, "C6": {"Vzz_1e21_V_per_m2": 2.68, "asymmetry": 0.3}, "C7": {"Vzz_1e21_V_per_m2": 3.12, "asymmetry": 0.12}, "C8": {"Vzz_1e21_V_per_m2": 0.82, "asymmetry": 0.69}, "C9": {"Vzz_1e21_V_per_m2": 2.48, "asymmetry": 0.26}, "C10": {"Vzz_1e21_V_per_m2": 2.66, "asymmetry": 0.21}, "C11": {"Vzz_1e21_V_per_m2": 3.14, "asymmetry": 0.06}, "C12": {"Vzz_1e21_V_per_m2": -3.42, "asymmetry": 0.28}, "C13": {"Vzz_1e21_V_per_m2": 2.65, "asymmetry": 0.24}, "C14": {"Vzz_1e21_V_per_m2": 3.26, "asymmetry": 0.05}, "C15": {"Vzz_1e21_V_per_m2": 2.41, "asymmetry": 0.15}, "C16": {"Vzz_1e21_V_per_m2": 2.0, "asymmetry": 0.68}, "C17": {"Vzz_1e21_V_per_m2": 2.9, "asymmetry": 0.28}, "C18": {"Vzz_1e21_V_per_m2": 2.15, "asymmetry": 0.5}, "H1": {"Vzz_1e21_V_per_m2": 2.94, "asymmetry": 0.07, "isotope": "2H", "quadrupole_coupling_size_MHz": 0.203, "highest_NQR_line_MHz": 0.156}, "H2": {"Vzz_1e21_V_per_m2": 2.84, "asymmetry": 0.07, "isotope": "2H", "quadrupole_coupling_size_MHz": 0.196, "highest_NQR_line_MHz": 0.151}, "H3": {"Vzz_1e21_V_per_m2": 2.9, "asymmetry": 0.23, "isotope": "2H", "quadrupole_coupling_size_MHz": 0.2, "highest_NQR_line_MHz": 0.162}, "H4": {"Vzz_1e21_V_per_m2": 2.86, "asymmetry": 0.07, "isotope": "2H", "quadrupole_coupling_size_MHz": 0.198, "highest_NQR_line_MHz": 0.152}, "H5": {"Vzz_1e21_V_per_m2": 2.72, "asymmetry": 0.09, "isotope": "2H", "quadrupole_coupling_size_MHz": 0.188, "highest_NQR_line_MHz": 0.145}, "H6": {"Vzz_1e21_V_per_m2": 2.93, "asymmetry": 0.09, "isotope": "2H", "quadrupole_coupling_size_MHz": 0.202, "highest_NQR_line_MHz": 0.156}, "H7": {"Vzz_1e21_V_per_m2": 2.75, "asymmetry": 0.07, "isotope": "2H", "quadrupole_coupling_size_MHz": 0.19, "highest_NQR_line_MHz": 0.146}, "H8": {"Vzz_1e21_V_per_m2": 2.89, "asymmetry": 0.07, "isotope": "2H", "quadrupole_coupling_size_MHz": 0.2, "highest_NQR_line_MHz": 0.153}, "H9": {"Vzz_1e21_V_per_m2": 2.48, "asymmetry": 0.22, "isotope": "2H", "quadrupole_coupling_size_MHz": 0.171, "highest_NQR_line_MHz": 0.138}, "H10": {"Vzz_1e21_V_per_m2": 2.86, "asymmetry": 0.07, "isotope": "2H", "quadrupole_coupling_size_MHz": 0.197, "highest_NQR_line_MHz": 0.152}, "H11": {"Vzz_1e21_V_per_m2": 2.8, "asymmetry": 0.07, "isotope": "2H", "quadrupole_coupling_size_MHz": 0.194, "highest_NQR_line_MHz": 0.149}, "H12": {"Vzz_1e21_V_per_m2": 2.89, "asymmetry": 0.07, "isotope": "2H", "quadrupole_coupling_size_MHz": 0.2, "highest_NQR_line_MHz": 0.153}, "H13": {"Vzz_1e21_V_per_m2": 2.85, "asymmetry": 0.05, "isotope": "2H", "quadrupole_coupling_size_MHz": 0.197, "highest_NQR_line_MHz": 0.15}, "O1": {"Vzz_1e21_V_per_m2": -15.0, "asymmetry": 0.33, "isotope": "17O", "quadrupole_coupling_size_MHz": 9.3, "highest_NQR_line_MHz": 2.73}, "O2": {"Vzz_1e21_V_per_m2": 13.5, "asymmetry": 0.46, "isotope": "17O", "quadrupole_coupling_size_MHz": 8.35, "highest_NQR_line_MHz": 2.41}, "N1": {"Vzz_1e21_V_per_m2": -8.37, "asymmetry": 0.78, "isotope": "14N", "quadrupole_coupling_size_MHz": 4.13, "highest_NQR_line_MHz": 3.91}, "N2": {"Vzz_1e21_V_per_m2": -9.01, "asymmetry": 0.66, "isotope": "14N", "quadrupole_coupling_size_MHz": 4.45, "highest_NQR_line_MHz": 4.07}, "Br": {"Vzz_1e21_V_per_m2": 72.4, "asymmetry": 0.09, "Vzz_axis": "towards a neighbouring C", "isotope": "79Br", "quadrupole_coupling_size_MHz": 540, "highest_NQR_line_MHz": 270}}}, "ground_state": {"method": "r²SCAN+rVV10", "program": "dft", "energy_above_hull_meV_per_atom": 258, "magnetic_order": "none"}, "notes_on_the_results": {"notes": ["Among the atoms of Br, Vzz lies along 2 different directions.", "By Löwdin's projections, Br's p orbital along the axis of Vzz holds 1.21 electrons, and the two across it 1.94 each on average. These counts move charge from anions to cations, so they compare only between sites with like neighbours, and to about 0.03 electron. In our tests such counts followed large changes of a gradient, but not always those of about 10%.", "The remaining notes are on the crystal's structure and ground state.", "Its volume ends 5% smaller than in the measured structure from which it began. The calculation leaves out thermal and zero-point expansion."]}, "run_times": {"this_property": ["r²SCAN+rVV10 single point with electric field gradients (72 atoms, 60 k-points): 42 s on 16 vCPUs (Intel Xeon).", "r²SCAN+rVV10 single point (72 atoms, 60 k-points): 67 s on 16 vCPUs (Intel Xeon).", "Together these used 29 vCPU-minutes."]}}